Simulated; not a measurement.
{"formula": "InNbO4", "space_group": "P2/c", "property": "relaxed structure and ground state", "method": {"name": "SCAN", "program": "VASP 6.6.1", "in_general": "The crystal is relaxed with density functional theory in VASP, a plane-wave PAW code, using SCAN, a meta-GGA functional, with spin. DFT starts from a learned potential's guess (PET-MAD or PET-OMat) where that lies near the starting structure, and from the starting structure too where the guess goes far. A few collinear magnetic orders are tried wherever a moment survives, and the relaxation keeps the starting symmetry unless such an order lowers it. All this is at 0 K, for perfectly ordered crystals, without zero-point energy, spin–orbit coupling, a Hubbard U or long-range dispersion forces. VASP gives the energies, forces and stresses, and our own optimiser moves the atoms and the cell, with the stress corrected for the finite cutoff."}, "values": {"volume_Å3_per_atom": 12.03, "density_g_per_cm3": 6.25, "formation_energy_eV_per_atom": -2.517, "band_gap_eV": 3.75, "least_direct_gap_eV": 3.86, "magnetic_order": "none"}, "structure": {"cell": {"a": 4.85, "b": 5.789, "c": 5.144, "beta": 90.98}, "sites": [["In", "2e", 0, 0.182, 0.25], ["Nb", "2f", 0.5, 0.6791, 0.25], ["O", "4g", 0.2406, 0.1177, 0.5987], ["O", "4g", 0.2849, 0.398, 0.0614]], "relaxed_in": "SCAN", "starting_structure": "a measured one from the Crystallography Open Database", "before_relaxation": {"space_group": "P2/c", "cell": {"a": 4.835, "b": 5.771, "c": 5.144, "beta": 91.13}, "sites": [["In", "2e", 0, 0.1825, 0.25], ["Nb", "2f", 0.5, 0.6779, 0.25], ["O", "4g", 0.24, 0.118, 0.599], ["O", "4g", 0.283, 0.398, 0.062]]}}, "measured": ["Measured at an unlisted temperature: a = 4.835 Å, b = 5.771 Å, c = 5.144 Å and β = 91.13° (Brixner and Chen, Materials Research Bulletin 15, 607, 1980; COD 1524100). The relaxed volume is 0.6% larger. In the measured cell, the relaxed fractional coordinates put every atom within 0.01 Å of its measured place."], "notes_on_the_results": {"notes": ["Relaxed InNbO₄: space group P2/c, 12 atoms in the primitive cell, 12.03 Å³ per atom, 6.25 g/cm³", "Neighbours: In has 6 O (2 at 2.11, 2 at 2.16 and 2 at 2.24 Å) [InO₆ octahedron, angles 78 to 107°]. Nb has 6 O (2 at 1.88, 2 at 1.98 and 2 at 2.15 Å) [NbO₆ octahedron, uneven bonds, angles 74 to 103°]. O1 has 1 Nb at 1.88 Å and 2 In at 2.16 and 2.24 Å. O2 has 2 Nb at 1.98 and 2.15 Å and 1 In at 2.11 Å. The shortest Nb–Nb distance is 3.30 Å, In–In 3.32 Å and In–Nb 3.60 Å.", "Formation energy: −2.517 eV per atom, from tetragonal In (space group I4/mmm), bcc Nb (space group Im-3m) and O₂ molecules.", "Magnetism: no moments survive from a start with parallel spins.", "Band gap (SCAN): 3.75 eV, indirect, from a point near k = (0.31, 0, −0.25) to a point near k = (0.16, 0, 0.49). The least direct gap is 3.86 eV, at the zone-boundary point k = (0, 0.5, 0). Here k is in the reciprocal axes of the conventional cell."]}, "run_times": {"this_calculation": ["VASP, SCAN single point, 2 runs (12 atoms): 4.5 min (150 k-points) and 9.2 min (36 k-points, spin-polarised, light settings) on 4 vCPUs (AMD EPYC).", "The learned potential PET-OMat, finite-difference Hessian to precondition DFT's relaxation (12 atoms): 7 s on 4 vCPUs (Intel Xeon).", "VASP, SCAN relaxation (12 atoms, 36 k-points, 3 steps): 2.9 min on 16 vCPUs (AMD EPYC).", "VASP, SCAN single point with band energies (12 atoms, 72 k-points, bands at 227 k-points): 9.5 min on 16 vCPUs (AMD EPYC).", "Together these used 4.2 vCPU-hours."]}}